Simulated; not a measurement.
{"formula": "Y2Ni15Zn2", "space_group": "R-3m", "property": "plasma frequency and Fermi velocity", "method": {"name": "r²SCAN", "program": "The DFT code and BoltzTraP2 26.3.1", "known_error": "In our tests on 28 metals, its plasma frequencies missed the measured ones by 13% in the median and were mostly too high, most of all in the magnets Fe and FeSn, at 1.7 and 2.6 times the measured."}, "notes": ["BoltzTraP2 interpolated the bands from 2128 irreducible k-points. The sums over the Fermi surface are at 300 K, without spin–orbit coupling. The plasma frequency is Drude's, unscreened. All electrons are taken to have one mean free path λ, which isn't calculated. Correlations that make electrons heavier are left out.", "These are the figures of the magnetic order that is given, and can change much with that order."], "caution": "The crystal's structure or ground state is in some doubt; see the notes after the results.", "values": {"plasma_frequency_eV": 3.07, "rms_fermi_velocity_1e5_m_per_s": 2.36, "resistivity_times_mean_free_path_1e-16_ohm_m2": 15.7, "lowest_plasma_frequency_eV": 2.88, "highest_plasma_frequency_eV": 3.16, "resistivity_times_mean_free_path_along_best_axis_1e-16_ohm_m2": 15.6, "resistivity_times_mean_free_path_along_worst_axis_1e-16_ohm_m2": 15.8, "spin_polarisation_of_current_percent": 50}, "structure": {"cell": {"a": 8.253, "c": 12.056}, "sites": [["Y", "6c", 0, 0, 0.3467], ["Ni", "9d", 0.5, 0, 0.5], ["Ni", "18f", 0.297, 0, 0], ["Ni", "18h", 0.1661, 0.8339, 0.1782], ["Zn", "6c", 0, 0, 0.0997]], "relaxed_in": "r²SCAN", "starting_structure": "a calculated one from the Alexandria database"}, "ground_state": {"method": "r²SCAN", "program": "dft", "energy_above_hull_meV_per_atom": 26, "magnetic_order": "ferromagnetic"}, "notes_on_the_results": {"notes": ["The plasma frequency is 3.16 eV in the ab plane and 2.88 along c, with a root mean square of 3.07.", "The resistivity times λ is 15.6 × 10⁻¹⁶ Ω m² in the ab plane and 15.8 along c, with a harmonic mean of 15.7.", "The mean plasma frequency is 2.66 eV for the majority spin and 1.53 eV for the minority spin, which add in squares. In these sums the two spins have 0.20 and 0.61 states per eV and atom, with root-mean-square velocities of 4.15 and 1.35 × 10⁵ m/s. With one relaxation time, the current's spin polarisation is 50%, in favour of the majority spin.", "The remaining notes are on the crystal's structure and ground state.", "DFT often gives a metal weak moments that the real one lacks, so this one's may not be real."]}, "run_times": {"this_property": ["r²SCAN single point with band energies, 24 runs (19 atoms, 400 k-points, spin-polarised): from 33 s (bands at 145 k-points) to 3.1 min (bands at 160 k-points) on 16 vCPUs, summing to 31 min.", "BoltzTraP2, band interpolation and Boltzmann transport, 5 runs (19 atoms): from 7 s (25 bands, 50 irreducible k-points) to 57 s (26 bands, 2,128 irreducible k-points) on 4 vCPUs (AMD EPYC), summing to 93 s.", "Together these used 8.3 vCPU-hours."]}}